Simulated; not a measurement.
{"formula": "C20H14CdN16S2", "space_group": "P-1", "property": "effective masses", "method": {"name": "r²SCAN+rVV10 without spin–orbit coupling or phonons, as the bare bands' conductivity masses, averaged over each edge's carriers at 300 K", "program": "The DFT code and BoltzTraP2 26.3.1"}, "notes": ["A carrier's mass is the harmonic mean over directions.", "The distance to the next band is the least at one k-point, among the states within 0.1 eV of the edge.", "A density-of-states mass gives the effective density of states at 300 K, and can lie under the conductivity mass where a band isn't parabolic.", "Values are capped at 50 mₑ. A heavier mass is only rough, and the interpolation's noise can make it far too light.", "Coordinates of k are in the reciprocal axes of the conventional cell.", "The remaining notes are on the crystal's structure and ground state.", "The gap in r²SCAN+rVV10 is typically 20 to 30% too narrow, by our tests."], "caution": "Some of these results are doubtful; see the notes after them.", "values": {"electron_mass_mₑ": 3.7, "electron_masses_by_direction_mₑ": {"at 20° from [10−1]": 2.4, "at 22° from the normal to the ac plane": 4.2, "at 21° from [111]": 6.7}, "electron_density_of_states_mass_mₑ": 4.8, "effective_density_of_conduction_states_at_300_K_per_cm3": 2.7e+20, "conduction_bottom_at": "near k = (−0.2, 0.16, 0.13)", "distance_to_the_next_conduction_band_eV": 0.02, "hole_mass_mₑ": 34, "hole_masses_by_direction_mₑ": {"at 15° from [011]": 18, "at 9° from [01−1]": 36, "normal to the bc plane": "over 50"}, "hole_density_of_states_mass_mₑ": 15, "effective_density_of_valence_states_at_300_K_per_cm3": 1.5e+21, "valence_top_at": "zone-boundary point k = (0, 0.5, 0.5)", "distance_to_the_next_valence_band_eV": 0.0}, "structure": {"cell": {"a": 7.486, "b": 8.947, "c": 9.876, "alpha": 70.99, "beta": 89.02, "gamma": 66.62}, "sites": [["Cd", "1a", 0, 0, 0], ["C", "2i", 0.0534, 0.6865, 0.8547], ["C", "2i", 0.1886, 0.5929, 0.4319], ["C", "2i", 0.2499, 0.924, 0.5627], ["C", "2i", 0.2804, 1.0099, 0.4255], ["C", "2i", 0.3179, 0.6143, 0.2319], ["C", "2i", 0.3438, 0.0888, 0.8211], ["C", "2i", 0.3735, 0.7511, 0.6357], ["C", "2i", 0.4208, 0.1637, 0.1454], ["C", "2i", 0.4363, 0.9151, 0.3668], ["C", "2i", 0.4768, 0.3285, 0.4354], ["N", "2i", 0.0412, 0.8066, 0.8849], ["N", "2i", 0.0834, 0.7475, 0.3402], ["N", "2i", 0.1654, 0.7603, 0.2134], ["N", "2i", 0.3155, 0.9762, 0.9318], ["N", "2i", 0.3395, 0.5033, 0.3694], ["N", "2i", 0.4456, 0.2508, 0.5669], ["N", "2i", 0.4653, 0.8145, 0.9534], ["N", "2i", 0.5089, 0.0076, 0.7671], ["H", "2i", 0.1319, 0.9934, 0.6141], ["H", "2i", 0.1655, 0.5414, 0.5426], ["H", "2i", 0.1881, 0.1458, 0.369], ["H", "2i", 0.2538, 0.2257, 0.7764], ["H", "2i", 0.2898, 0.2656, 0.1577], ["H", "2i", 0.3529, 0.6835, 0.7431], ["H", "2i", 0.4126, 0.5891, 0.1508], ["S", "2i", 0.0597, 0.5281, 0.8058]], "relaxed_in": "r²SCAN+rVV10", "starting_structure": "a measured one from the Crystallography Open Database"}, "ground_state": {"method": "r²SCAN+rVV10", "program": "dft", "energy_above_hull_meV_per_atom": 261, "magnetic_order": "none"}, "notes_on_the_results": {"notes": ["Holes, whose edge lies at the zone-boundary point k = (0, 0.5, 0.5): 18.3 mₑ at 15° from [011], 35.8 at 9° from [01−1] and 190 normal to the bc plane, with a harmonic mean of 34.2. Their density-of-states mass, with all bands and valleys, is 15.2 mₑ. At the edge's own wavevector, the next band lies 0.10 eV lower. Among the states within 0.1 eV of the edge, that vertical distance falls to zero.", "The remaining notes are on the crystal's structure and ground state.", "Its volume ends 5% smaller than in the measured structure from which it began. The calculation leaves out thermal and zero-point expansion."], "on_the_method": {"known_error": "We have no test on bands as narrow as its electrons' and holes', whose masses depend strongly on the functional, and whose real carriers often hop as small polarons."}}, "run_times": {"this_property": ["r²SCAN+rVV10 single point with band energies, 6 runs (53 atoms, 18 k-points): from 10 s (bands at 1 k-point) to 58 s (bands at 320 k-points) on 16 vCPUs (AMD EPYC), summing to 3.4 min.", "BoltzTraP2, band interpolation and Boltzmann transport (53 atoms, 7 bands, 411 irreducible k-points): 5 s on 4 vCPUs (AMD EPYC).", "Together these used 55 vCPU-minutes."]}}